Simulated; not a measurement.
{"formula": "RbSr2IO6", "space_group": "R-3", "property": "effective masses", "method": {"name": "r²SCAN without spin–orbit coupling or phonons, as the bare bands' conductivity masses, averaged over each edge's carriers at 300 K", "program": "The DFT code and BoltzTraP2 26.3.1", "known_error": "We have no test on bands as narrow as its holes', whose masses depend strongly on the functional, and whose real carriers often hop as small polarons, while in our tests the electrons' masses of 12 semiconductors were 8% off HSE06's."}, "notes": ["A carrier's mass is the harmonic mean over directions.", "The distance to the next band is the least at one k-point, among the states within 0.1 eV of the edge.", "Coordinates of k are in the reciprocal axes of the conventional cell.", "The remaining notes are on the crystal's structure and ground state.", "The gap in r²SCAN is typically 20 to 30% too narrow, by our tests."], "structure": {"cell": {"a": 6.297, "c": 14.43}, "sites": [["Rb", "3a", 0, 0, 0], ["Sr", "6c", 0, 0, 0.2707], ["I", "3b", 0, 0, 0.5], ["O", "18f", -0.0025, 0.2411, 0.423]], "relaxed_in": "r²SCAN", "starting_structure": "a calculated one from the Alexandria database"}, "values": {"electron_mass_mₑ": 0.59, "electron_density_of_states_mass_mₑ": 0.57, "effective_density_of_conduction_states_at_300_K_per_cm3": 1.1e+19, "conduction_bottom_at": "Γ", "distance_to_the_next_conduction_band_eV": 1.91, "hole_mass_mₑ": 4.3, "hole_masses_by_direction_mₑ": {"in the ab plane": 4.0, "along c": 5.3}, "hole_density_of_states_mass_mₑ": 8.2, "effective_density_of_valence_states_at_300_K_per_cm3": 5.9e+20, "valence_top_at": "zone-boundary point k = (0.5, 0, 0.5)", "distance_to_the_next_valence_band_eV": 0.06}, "ground_state": {"method": "r²SCAN", "program": "dft", "energy_above_hull_meV_per_atom": 32, "magnetic_order": "none"}, "notes_on_the_results": {"notes": ["The remaining notes are on the crystal's structure and ground state.", "The crystal lies 32 meV per atom above another structure of this formula, one built by analogy with a form of NaSr₂IO₆, in space group P2_1/c."]}, "run_times": {"this_property": ["r²SCAN single point with band energies, 2 runs (10 atoms, 4×4×4 k-mesh): 13 s (bands at 91 k-points) and 15 s (bands at 60 k-points) on 4 vCPUs (Intel Xeon).", "r²SCAN single point with band energies, 3 runs (10 atoms, 4×4×4 k-mesh): from 8 s (bands at 292 k-points) to 10 s (bands at 320 k-points) on 16 vCPUs (Intel Xeon), summing to 26 s.", "BoltzTraP2, band interpolation and Boltzmann transport (10 atoms, 4 bands, 403 irreducible k-points): 4 s on 4 vCPUs (AMD EPYC).", "Together these used 9.1 vCPU-minutes."]}}